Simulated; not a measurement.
{"formula": "ZnInSn2", "space_group": "P4/mmm", "property": "relaxed structure and formation energy", "method": {"name": "r²SCAN", "program": "dft", "known_error": "On alloys and other crystals with few anions or none in our tests, it missed measured formation enthalpies by 0.05 eV per atom and volumes by 1.5% on average. Its competing phases and elements may have used any of our builds. Put on one zero, their energies agreed within 0.13 meV per atom in nine of ten, but about one magnetic run in fifty ended in another state."}, "notes": ["The values with spin–orbit coupling rest on a further run, with no atom moved. All the others leave it out.", "The hull is built from a list of measured and predicted phases of these elements, in the same method. Most of those were relaxed by a learned potential and then loosely by DFT, which in a few left the potential's cell as it was.", "The states at the Fermi level are averaged over about 0.1 eV.", "The formation energy is relative to hcp Zn, tetragonal In and grey Sn.", "Our list of phases has no other structure of this formula, so none was compared.", "r²SCAN puts grey tin, the reference for Sn, about 0.1 eV per atom too far below white tin, the metal (against the real difference in Mehl et al., arXiv:2010.07168). So a metal's formation energy can be about 0.1 eV too high for each Sn atom, as our fit to measured intermetallics also finds, with a wide scatter. That changes its energy above the hull only where elemental Sn is a competing phase."], "structure": {"cell": {"a": 3.391, "c": 8.382}, "sites": [["Zn", "1a", 0, 0, 0], ["In", "1b", 0, 0, 0.5], ["Sn", "2h", 0.5, 0.5, 0.2132]], "relaxed_in": "r²SCAN", "before_relaxation": {"source": "a calculated one from the Alexandria database", "space_group": "P4/mmm", "cell": {"a": 3.621, "c": 7.622}, "sites": [["Zn", "1a", 0, 0, 0], ["In", "1b", 0, 0, 0.5], ["Sn", "2h", 0.5, 0.5, 0.2105]]}}, "values": {"formation_energy_eV_per_atom": 0.181, "energy_above_hull_meV_per_atom": 185, "cohesive_energy_eV_per_atom": 2.42, "band_gap_eV": 0.0, "states_at_fermi_level_per_eV_per_atom": 0.47, "unenhanced_sommerfeld_coefficient_mJ_per_K2_per_mol_of_atoms": 1.1, "density_g_per_cm3": 7.19, "volume_Å3_per_atom": 24.1, "magnetic_order": "none", "formation_energy_with_spin_orbit_eV_per_atom": 0.184, "band_gap_with_spin_orbit_eV": 0.0, "states_at_fermi_level_with_spin_orbit_per_eV_per_atom": 0.47, "dimensions_of_bonding": 3, "is_polar": false, "nearest_neighbours_Å": {"Zn–Sn": 2.99, "In–In": 3.39}, "neighbours": {"Zn": "8 Sn at 2.99 Å", "In": "4 In at 3.39 Å and 8 Sn at 3.40 Å [cuboctahedron]", "Sn": "4 Zn at 2.99 Å, 4 Sn at 3.39 Å and 4 In at 3.40 Å"}, "shortest_distances_of_other_pairs_Å": {"Zn–Zn": 3.39}, "lowest_mixture_of_other_formulas": [{"formula": "Sn", "share_of_atoms": 0.5}, {"formula": "ZnIn2", "space_group": "Fm-3m", "share_of_atoms": 0.375, "formation_energy_eV_per_atom": -0.011, "structure_is_from": "Alexandria"}, {"formula": "Zn", "share_of_atoms": 0.125}], "energy_above_that_mixture_meV_per_atom": 185}, "notes_on_the_results": {"notes": ["DFT reaches this structure both by itself and after a learned potential has taken the relaxation's first steps. No distortion of lower symmetry was looked for, except any that an order of spins or orbitals brings, so the crystal may be unstable against one.", "No lower state came from starting with parallel or opposed spins."]}, "run_times": {"relaxation_and_ground_state": ["The learned potential PET-MAD, first guess at the structure, which DFT may not use (4 atoms): 12 s on 4 vCPUs (Intel Xeon).", "r²SCAN single point, 11 runs: from 6 s (4 atoms, 100 k-points, spin-polarised) to 14 s (8 atoms, 256 k-points, spin-polarised, light settings) on 4 vCPUs, summing to 93 s.", "r²SCAN relaxation, 5 runs (4 atoms): from 7 s (144 k-points, 4 steps) to 20 s (384 k-points, 12 steps) on 4 vCPUs, summing to 66 s.", "r²SCAN relaxation (4 atoms, 2,250 k-points, 6 steps): 12 s on 16 vCPUs (AMD EPYC).", "r²SCAN single point with band energies (4 atoms, 432 k-points, bands at 234 k-points): 11 s on 4 vCPUs (AMD EPYC).", "r²SCAN single point with density of states (4 atoms, 1,600 k-points): 13 s on 4 vCPUs (AMD EPYC).", "r²SCAN+SOC single point with density of states (4 atoms, 1,600 k-points): 13 s on 16 vCPUs (AMD EPYC).", "Together these used 20 vCPU-minutes."]}}